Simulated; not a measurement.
{"formula": "Ba5In2Sb", "space_group": "I4/mcm", "property": "relaxed structure and formation energy", "method": {"name": "r²SCAN", "program": "dft", "known_error": "On alloys and other crystals with few anions or none in our tests, it missed measured formation enthalpies by 0.05 eV per atom and volumes by 1.5% on average. Its competing phases and elements may have used any of our builds. Put on one zero, their energies agreed within 0.13 meV per atom in nine of ten, but about one magnetic run in fifty ended in another state."}, "notes": ["A learned potential took the relaxation's first steps, and DFT finished it. No distortion of lower symmetry was looked for, except any that an order of spins or orbitals brings, so the crystal may be unstable against one.", "The values with spin–orbit coupling rest on a further run, with no atom moved and the spins started along c. All the others leave it out.", "The hull is built from a list of measured and predicted phases of these elements, in the same method. Most of those were relaxed by a learned potential and then loosely by DFT, which in a few left the potential's cell as it was.", "The states at the Fermi level are averaged over about 0.1 eV.", "A label such as Ba1 counts that element's sites, in the structure's order.", "The formation energy is relative to bcc Ba, tetragonal In and rhombohedral Sb.", "Our list of phases has no other structure of this formula, so none was compared."], "caution": "Some of these results are doubtful; see the notes after them.", "values": {"formation_energy_eV_per_atom": -0.718, "energy_above_hull_meV_per_atom": 16, "cohesive_energy_eV_per_atom": 2.91, "band_gap_eV": 0.0, "states_at_fermi_level_per_eV_per_atom": 0.54, "unenhanced_sommerfeld_coefficient_mJ_per_K2_per_mol_of_atoms": 1.26, "density_g_per_cm3": 4.94, "volume_Å3_per_atom": 43.65, "magnetic_order": "ferromagnetic", "kind_of_order_is_decided_in_this_method": false, "net_moment_μB_per_formula_unit": 2.17, "formation_energy_with_spin_orbit_eV_per_atom": -0.722, "band_gap_with_spin_orbit_eV": 0.0, "states_at_fermi_level_with_spin_orbit_per_eV_per_atom": 0.53, "dimensions_of_bonding": 3, "is_polar": false, "nearest_neighbours_Å": {"In–In": 2.91, "Ba–In": 3.64, "Ba–Sb": 3.8}, "neighbours": {"Ba1": "4 In at 3.74 Å, 2 Sb at 4.08 Å and 8 Ba at 4.16 Å", "Ba2": "3 In (2 at 3.64 and 1 at 3.66 Å), 2 Sb at 3.80 Å and 11 Ba at 3.87 to 4.82 Å", "In": "1 In at 2.91 Å and 8 Ba (4 at 3.64, 2 at 3.66 and 2 at 3.74 Å)", "Sb": "10 Ba (8 at 3.80 and 2 at 4.08 Å)"}, "lowest_mixture_of_other_formulas": [{"formula": "Ba28In11", "space_group": "Imm2", "share_of_atoms": 0.382, "formation_energy_eV_per_atom": -0.395, "structure_is_by_analogy": true}, {"formula": "Ba5Sb3", "space_group": "P6_3/mcm", "share_of_atoms": 0.333, "formation_energy_eV_per_atom": -1.255, "structure_is_from": "the Materials Project"}, {"formula": "BaIn", "space_group": "Cmcm", "share_of_atoms": 0.284, "formation_energy_eV_per_atom": -0.579, "structure_is_from": "the Materials Project"}], "energy_above_that_mixture_meV_per_atom": 16}, "structure": {"cell": {"a": 9.25, "c": 16.324}, "sites": [["Ba", "4c", 0, 0, 0], ["Ba", "16l", 0.1775, 0.6775, 0.1467], ["In", "8h", 0.3889, 0.8889, 0], ["Sb", "4a", 0, 0, 0.25]], "relaxed_in": "r²SCAN", "before_relaxation": {"source": "a calculated one from the Alexandria database", "space_group": "I4/mcm", "cell": {"a": 9.056, "c": 17.144}, "sites": [["Ba", "4c", 0, 0, 0], ["Ba", "16l", 0.1736, 0.6736, 0.1482], ["In", "8h", 0.3837, 0.8837, 0], ["Sb", "4a", 0, 0, 0.25]]}}, "notes_on_the_results": {"notes": ["The relaxed crystal is itself among the listed phases, one from Alexandria.", "The magnetic order is undecided, since the lowest states are too close to rank with confidence. DFT often gives a metal weak moments that the real one lacks, so this one's may not be real."]}, "run_times": {"relaxation_and_ground_state": ["The learned potential PET-MAD, first guess at the structure, which DFT may not use (16 atoms): 13 s on 4 vCPUs (AMD EPYC).", "r²SCAN single point, 2 runs (16 atoms): 14 s (75 k-points, light settings) and 24 s (16 k-points, spin-polarised) on 4 vCPUs (AMD EPYC).", "r²SCAN single point, 7 runs (16 atoms, 75 k-points, spin-polarised, light settings): 12 to 69 s each on 16 vCPUs (AMD EPYC), summing to 3.5 min.", "r²SCAN relaxation, 4 runs (16 atoms): from 24 s (147 k-points, 5 steps) to 29 s (147 k-points, spin-polarised, 2 steps) on 16 vCPUs (AMD EPYC), summing to 1.8 min.", "r²SCAN single point with band energies (16 atoms, 147 k-points, bands at 38 k-points, spin-polarised): 42 s on 16 vCPUs (AMD EPYC).", "r²SCAN single point with density of states (16 atoms, 32 k-points, 256-point k-mesh for the density of states, spin-polarised): 26 s on 16 vCPUs (AMD EPYC).", "r²SCAN+SOC single point with density of states (16 atoms, 32 k-points, 256-point k-mesh for the density of states): 80 s on 16 vCPUs (AMD EPYC).", "Together these used 2.1 vCPU-hours."]}}